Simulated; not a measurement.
{"formula": "CaBi4S7", "space_group": "Cm", "property": "Bader charges", "method": {"name": "r²SCAN+rVV10, with Bader's analysis of the density", "program": "our DFT code", "known_error": "In our tests on over 100 crystals, our DFT code's and VASP's mean charges of an element differed by 0.01 e in the median, and by about 0.3 e at most, in perchlorates, where our DFT code's match a calculation with all the electrons."}, "notes": ["Sites are numbered by element in the order of the structure's list, and are given only where an element's atoms differ by 0.05 e or more.", "A Bader charge is not an oxidation state: in a salt it's usually smaller, and in an alloy it also counts how the atoms share the space.", "Our own script averages the atoms' charges, and gives any maximum of the density on a bond between two like atoms of a non-metal or metalloid to those atoms.", "The values leave out spin–orbit coupling.", "The remaining notes are on the crystal's structure and ground state.", "Without spin–orbit coupling, the gap in r²SCAN+rVV10 of a compound of Pb, Bi or Po can be far wider than the real one, as it is in PbTe and Bi₂Te₃.", "With spin–orbit coupling a gap in r²SCAN+rVV10 is usually too narrow, so it needn't be nearer the real one than the gap without."], "values": {"mean_charges_e": {"Ca": 1.51, "Bi": 1.37, "S": -1.0}, "charges_of_unlike_sites_e": {"S1": -0.95, "S2": -0.96, "S3": -1.12, "S4": -0.85, "S5": -1.1, "S6": -0.98, "S7": -1.05}, "mean_basin_volumes_Å3": {"Ca": 13.3, "Bi": 22.7, "S": 29.1}}, "structure": {"cell": {"a": 13.419, "b": 3.987, "c": 11.855, "beta": 104.1}, "sites": [["Ca", "2a", 0, 0, 0], ["Bi", "2a", 0.1259, 0, 0.4453], ["Bi", "2a", 0.2505, 0, 0.8616], ["Bi", "2a", 0.425, 0, 0.5844], ["Bi", "2a", 0.767, 0, 0.1867], ["S", "2a", 0.0703, 0, 0.656], ["S", "2a", 0.1399, 0, 0.2152], ["S", "2a", 0.3804, 0, 0.072], ["S", "2a", 0.4801, 0, 0.3836], ["S", "2a", 0.6421, 0, 0.9705], ["S", "2a", 0.7868, 0, 0.4591], ["S", "2a", 0.8569, 0, 0.7868]], "relaxed_in": "r²SCAN+rVV10", "starting_structure": "a calculated one from the Alexandria database"}, "ground_state": {"method": "r²SCAN+rVV10", "program": "our DFT code", "energy_above_hull_meV_per_atom": 24, "magnetic_order": "none"}, "run_times": {"this_property": ["Our DFT code, r²SCAN+rVV10 single point with Bader charges (12 atoms, 150 k-points): 17 s on 16 vCPUs (AMD EPYC)."]}}